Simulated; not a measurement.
{"formula": "TiNiIr", "space_group": "P6_3/mmc", "property": "relaxed structure and formation energy", "method": {"name": "r²SCAN", "program": "dft", "known_error": "On alloys and other crystals with few anions or none in our tests, it missed measured formation enthalpies by 0.05 eV per atom and volumes by 1.5% on average. Its competing phases and elements may have used one too. Put on one zero, their energies agreed within 0.13 meV per atom in nine of ten, but about one magnetic run in fifty ended in another state."}, "notes": ["A learned potential took the relaxation's first steps, and DFT finished it. No distortion of lower symmetry was looked for, except any that an order of spins or orbitals brings, so the crystal may be unstable against one.", "The values with spin–orbit coupling rest on a further run, with no atom moved. All the others leave it out.", "The hull is built from a list of measured and predicted phases of these elements, in the same method. Most of those were relaxed by a learned potential and then loosely by DFT, which in a few left the potential's cell as it was.", "In our tests the cohesive energies of 22 transition metals missed by 0.4 eV per atom on average, and a compound carries its elements' errors in proportion.", "The states at the Fermi level are averaged over about 0.1 eV.", "The formation energy is relative to ω-Ti (lower in r²SCAN than its usual form), ferromagnetic fcc Ni and fcc Ir.", "Our list of phases has no other structure of this formula, so none was compared."], "values": {"formation_energy_eV_per_atom": -0.718, "energy_above_hull_meV_per_atom": 0, "cohesive_energy_eV_per_atom": 6.21, "band_gap_eV": 0.0, "states_at_fermi_level_per_eV_per_atom": 0.6, "unenhanced_sommerfeld_coefficient_mJ_per_K2_per_mol_of_atoms": 1.41, "density_g_per_cm3": 12.56, "volume_Å3_per_atom": 13.17, "magnetic_order": "none", "formation_energy_with_spin_orbit_eV_per_atom": -0.716, "band_gap_with_spin_orbit_eV": 0.0, "states_at_fermi_level_with_spin_orbit_per_eV_per_atom": 0.59, "dimensions_of_bonding": 3, "is_polar": false, "nearest_neighbours_Å": {"Ti–Ni": 2.39, "Ir–Ir": 2.65}, "neighbours": {"Ti": "5 Ni (3 at 2.39 and 2 at 2.65 Å) and 6 Ir at 2.74 Å", "Ni": "5 Ti (3 at 2.39 and 2 at 2.65 Å) and 6 Ir at 2.74 Å", "Ir": "2 Ir at 2.65 Å, 6 Ti at 2.74 Å and 6 Ni at 2.74 Å"}, "shortest_distances_of_other_pairs_Å": {"Ti–Ti": 3.57, "Ni–Ni": 3.57}, "lowest_mixture_of_other_formulas": [{"formula": "Ti3Ir4", "space_group": "P-1", "share_of_atoms": 0.467, "formation_energy_eV_per_atom": -0.93, "structure_is_by_analogy": true}, {"formula": "TiNi3", "space_group": "P6_3/mmc", "share_of_atoms": 0.267, "formation_energy_eV_per_atom": -0.465, "structure_is_from": "the Materials Project"}, {"formula": "TiNi2Ir", "space_group": "P4/mmm", "share_of_atoms": 0.267, "formation_energy_eV_per_atom": -0.587, "structure_is_from": "Alexandria"}], "energy_above_that_mixture_meV_per_atom": -4}, "structure": {"cell": {"a": 4.145, "c": 5.309}, "sites": [["Ti", "2c", "1/3", "2/3", 0.25], ["Ni", "2d", "1/3", "2/3", 0.75], ["Ir", "2a", 0, 0, 0]], "relaxed_in": "r²SCAN", "before_relaxation": {"source": "a guess, made by putting other elements into another crystal's structure, and relaxing or resizing it with learned potentials", "space_group": "P6_3/mmc", "cell": {"a": 4.146, "c": 5.322}, "sites": [["Ti", "2c", "1/3", "2/3", 0.25], ["Ni", "2d", "1/3", "2/3", 0.75], ["Ir", "2a", 0, 0, 0]]}}, "notes_on_the_results": {"notes": ["The relaxed crystal is itself among the listed phases, one built by analogy with a form of ZrNiIr.", "No lower state came from starting with parallel or opposed spins. The first, coarse run had moments, which died in the relaxation."]}, "run_times": {"relaxation_and_ground_state": ["The learned potential PET-OMat, first guess at the structure, which DFT may not use (6 atoms): 11 s on 4 vCPUs (AMD EPYC).", "r²SCAN single point, 11 runs: from 7 s (6 atoms, 180 k-points, spin-polarised) to 24 s (12 atoms, 324 k-points, spin-polarised, light settings) on 4 vCPUs (AMD EPYC), summing to 2.1 min.", "r²SCAN single point, 3 runs (12 atoms, spin-polarised, light settings): from 14 s to 23 s (both of those: 350 k-points) on 16 vCPUs (AMD EPYC), summing to 57 s.", "r²SCAN relaxation, 2 runs (6 atoms, 567 k-points, spin-polarised, 5 steps): 15 to 23 s each on 4 vCPUs (AMD EPYC).", "r²SCAN single point with band energies (6 atoms, 800 k-points, bands at 228 k-points): 15 s on 4 vCPUs (AMD EPYC).", "r²SCAN single point with density of states (6 atoms, 294 k-points, 2,352-point k-mesh for the density of states): 11 s on 4 vCPUs (AMD EPYC).", "r²SCAN+SOC single point with density of states (6 atoms, 294 k-points, 2,352-point k-mesh for the density of states): 14 s on 16 vCPUs (AMD EPYC).", "Together these used 33 vCPU-minutes."]}}